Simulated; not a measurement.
{"formula": "NiRhPd2", "space_group": "Cm", "property": "magnetic moments under pressure", "method": {"name": "r²SCAN, from cells of slightly less and more volume with the shape and atoms relaxed, at 0 K", "program": "dft", "known_error": "In our tests of r²SCAN on three strongly magnetic metals, the net moment's fall with pressure was within 12% of the measured one in two of them, but three times too small in YFe₂, and in 29 crystals whose d ln m/d ln V was 1 or more, another meta-GGA found no magnetic order in half, and typically differed by a factor of two in the rest."}, "notes": ["The remaining notes are on the crystal's structure and ground state.", "r²SCAN can give a metal moments that are too large, or that the real one lacks, and can choose the wrong order."], "caution": "The crystal's structure or ground state is in some doubt; see the notes after the results.", "structure": {"cell": {"a": 8.931, "b": 2.696, "c": 4.665, "beta": 101.17}, "sites": [["Ni", "2a", 0, 0, 0], ["Rh", "2a", 0.2616, 0, 0.7617], ["Pd", "2a", 0.5045, 0, 0.5095], ["Pd", "2a", 0.7458, 0, 0.2446]], "relaxed_in": "r²SCAN", "starting_structure": "a calculated one from the Alexandria database"}, "values": {"log_moment_slope_with_log_volume": 0.92, "hydrostatic_bulk_modulus_GPa": 197}, "ground_state": {"method": "r²SCAN", "program": "dft", "energy_above_hull_meV_per_atom": 70, "magnetic_order": "ferromagnetic"}, "notes_on_the_results": {"notes": ["With 2% less and more volume (steps of 0.02 in ln V), and the shape and atoms relaxed, in the same magnetic order, the pressure changes by +4.17 and −3.73 GPa, which is a bulk modulus of 197 GPa. Each 1% of volume changes a by 0.32%, b by 0.31% and c by 0.38%, and the angles too.", "The integral of the spin density's size, which is 0.76 μB per atom, changes by −1.95% when squeezed and by +1.71% when stretched, so d ln m/d ln V is 0.92. The net moment changes by −0.048 and +0.042 μB per formula unit.", "The remaining notes are on the crystal's structure and ground state.", "The ground state leaves out spin–orbit coupling, which is strong on Rh, and can change or remove the moments, and with them the order and any gap."]}, "run_times": {"this_property": ["r²SCAN relaxation in a fixed cell, 9 runs (4 atoms, 3,960 k-points, spin-polarised): from 34 s (1 step) to 1.9 min (2 steps) on 16 vCPUs, summing to 8.4 min."]}}